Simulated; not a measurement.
{"material": "amorphous Sb₁₇Se₇₃S₁₀", "nominal_atomic_percent": {"S": 10.0, "Sb": 17.0, "Se": 73.0}, "how_its_cells_were_made": "A learned potential (a NEP) cooled 6 melts of about 100 atoms (starting temperature 1200 K) at 0.7 K/ps, under 0.3 GPa, and another, PET-MAD, annealed them. VASP, in r²SCAN+rVV10 without spin, then relaxed each glass's atoms and volume at 0 K. The melts were cooled under a load, which was chosen to bring six trial glasses near their measured densities. So fast a quench leaves more disorder than a real glass has, and the composition may really crystallise or unmix.", "cell": "Number 1 of 6. One cell's values scatter about the glass's.", "atoms_in_the_cell": {"S": 10, "Sb": 16, "Se": 71}, "structure": {"method": "A learned potential's quench, last relaxed in r²SCAN+rVV10 by our DFT code.", "cubic_cell_side_angstrom": 14.378, "positions_angstrom": {"S": [[1.54, 5.85, 4.57], [10.67, 11.1, 8.6], [13.4, 3.96, 2.24], [4.92, 12.92, 0.06], [5.19, 1.47, 4.37], [10.66, 11.67, 3.09], [2.71, 14.33, 8.84], [2.14, 13.2, 2.17], [8.99, 12.11, 11.14], [11.87, 10.41, 11.55]], "Sb": [[13.83, 14.12, 7.94], [3.62, 9.46, 8.73], [7.12, 5.91, 11.12], [2.83, 1.45, 6.18], [8.99, 12.89, 8.81], [0.34, 1.31, 0.39], [3.61, 9.05, 4.78], [7.67, 13.76, 12.41], [6.86, 7.77, 3.78], [2.34, 4.99, 7.73], [6.95, 8.19, 14.11], [13.56, 8.58, 11.49], [0.33, 10.87, 6.13], [0.02, 3.9, 4.55], [3.51, 4.72, 3.42], [4.64, 13.2, 10.17]], "Se": [[2.66, 3.83, 14.03], [3.04, 4.92, 10.32], [12.5, 12.68, 3.87], [8.41, 8.2, 10.7], [3.75, 7.97, 11.21], [0.9, 14.1, 12.76], [12.33, 8.2, 9.19], [6.38, 11.41, 0.77], [0.76, 5.35, 10.89], [5.96, 2.3, 11.76], [10.43, 1.62, 8.0], [2.12, 11.13, 3.01], [10.85, 10.8, 6.44], [7.77, 5.69, 13.61], [10.4, 5.86, 2.5], [12.18, 11.94, 13.09], [12.32, 0.34, 0.78], [12.46, 4.74, 8.32], [4.2, 13.93, 1.94], [11.03, 3.62, 6.88], [8.91, 12.24, 4.28], [11.82, 7.21, 3.79], [13.14, 13.76, 11.89], [2.94, 11.08, 6.51], [4.29, 3.71, 6.64], [10.98, 7.13, 5.97], [8.37, 8.64, 1.84], [9.91, 0.78, 12.33], [3.74, 1.46, 12.03], [8.73, 4.12, 10.09], [4.7, 7.22, 2.5], [2.76, 1.94, 9.94], [14.14, 11.56, 8.52], [12.15, 6.81, 12.74], [13.01, 9.3, 1.1], [7.12, 3.84, 8.36], [11.31, 3.72, 2.92], [5.5, 12.81, 7.71], [8.68, 1.77, 0.94], [0.93, 2.76, 7.51], [2.45, 11.29, 10.45], [5.94, 10.08, 4.59], [1.94, 5.25, 1.39], [7.24, 11.26, 7.86], [11.49, 0.0, 6.66], [10.99, 6.32, 9.48], [7.74, 13.87, 2.96], [9.36, 2.83, 13.27], [7.07, 0.68, 4.96], [8.49, 12.35, 0.33], [1.95, 2.31, 3.75], [6.09, 10.96, 11.39], [7.53, 3.44, 2.07], [5.33, 3.13, 1.28], [13.46, 7.16, 0.3], [0.31, 10.61, 0.04], [6.67, 0.82, 10.01], [4.89, 4.6, 13.78], [1.34, 8.25, 8.77], [3.97, 10.18, 12.09], [2.25, 9.77, 1.08], [13.58, 3.35, 13.51], [12.18, 0.5, 3.11], [7.66, 5.55, 6.84], [0.66, 13.97, 5.69], [9.04, 8.98, 12.82], [13.98, 3.34, 11.23], [9.46, 8.92, 6.04], [0.52, 8.29, 6.57], [4.31, 7.26, 6.77], [6.55, 7.48, 7.56]]}}, "density": {"method": "The volume that VASP's r²SCAN+rVV10 gave after the learned potential's quench.", "known_error": "It was about 4% under the measured density in 32 chalcogenide glasses and films.", "g_per_cm3": 4.4}, "thermal_conductivity": {"method": "Calculated by the harmonic theory of Allen and Feldman, in r²SCAN+rVV10 without spin, by our plane-wave PAW DFT code. That relaxed the cell's atoms again at its volume, to 0.003 eV/Å, and found its force constants by perturbation theory, at 300 eV and Γ. They were interpolated to 4×4×4 wavevectors. The long-ranged forces of the Born charges are left out in this cell, where the filled and empty levels at that k-point, which may be a defect's, lie within 0.5 eV, and the levels there are smeared by 0.05 eV. A mode's diffusivity sums its couplings to the others by the heat flux, and we gave that sum's delta function a Gaussian's standard deviation of 0.36 meV, which is four spacings of the lower half of the modes. The modes have Bose–Einstein statistics, and the structure is frozen at every temperature. Anharmonicity, the long free paths of sound waves, any electrons' heat and a film's interfaces are left out.", "known_error": "It usually reads low, and it failed its check on changes. For about 35 chalcogenide glasses and films at room temperature, it gave a median of about 0.75 of the measured value, and 0.6 to 1.15 for eight in ten. Most bulk selenides read about 0.7, as did Ge₂Sb₂Te₅, the best-measured film, while one laboratory's films and two Te-rich glasses mostly read high. It followed the changes among bulk Ge–Ga–Se glasses, but among like tellurides it did worse than assuming none. Other temperatures are unchecked, and many such glasses soften or crystallise below 600 K.", "cautions": ["Some of these results are doubtful; see the notes after them."], "at_300_k_w_per_m_k": 0.133, "along_x_y_and_z_at_300_k_w_per_m_k": [0.113, 0.149, 0.138], "by_temperature_w_per_m_k": {"100 K": 0.125, "150 K": 0.13, "200 K": 0.132, "250 K": 0.133, "300 K": 0.133, "400 K": 0.134, "500 K": 0.134, "600 K": 0.134}, "notes_on_the_results": {"cautions": ["In this cell, some interpolated modes away from Γ are imaginary, and are left out."]}}, "run_times": ["r²SCAN+rVV10 relaxation, perturbation theory and Allen–Feldman sums in our DFT code (97 atoms): 800 s on 16 vCPUs (AMD EPYC)."]}